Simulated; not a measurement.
{"material": "amorphous Al₉₃Ba₇ oxide", "family": "amorphous high-κ oxides", "design": {"base": "Al", "second": "Ba", "second_percent": 7, "third": null, "third_percent": 0, "fourth": null, "fourth_percent": 0, "nitrogen": 0}, "nominal_atomic_percent": {"Al": 37.73, "Ba": 2.84, "O": 59.43}, "method": "One cell of this glass, which learned potentials quenched from the melt and DFT then relaxed. One cell's values scatter about the glass's. Springs kept the hot anions from pairing. So fast a quench leaves more disorder than a real glass has, and the composition may really crystallise or unmix. VASP then calculated the cells in r²SCAN+rVV10 at one k-point, without spin. A cell counts as relaxed if no force is over 0.15 eV/Å. A learned potential proposes how the ions follow a strain or a field, and directions in which it slides are pinned. That can leave one cell's modulus a fifth too high. The moduli are Voigt's averages, an upper bound. Neighbours are counted within 1.32 times the cation's usual distance to its three nearest anions, and their means are over the cations. The mean bond length averages each kind of bond's median. The formation energy is from the elements' crystals and molecules, whose runs had their own cutoff and k-meshes, with no correction. The electrons' responses are plain r²SCAN's. The spectrum is of independent electrons on a finer mesh, with the empty bands raised by HSE06's shift. Tauc's line is fitted where α is 30,000 to 200,000 per cm, and no gap is given where it ends well below the cells' lowest transitions. The index is at 633 nm, from ε∞ in a finite field, with that spectrum's dispersion.", "check_against_measurements": {"summary": "Against measurements on dense films and bulk glasses of oxides and oxynitrides, this method's mean error, and its root-mean-square error in a change, were: density 1% low and 5% (45 cases); Young's modulus 18% low and 21% (29 cases); index 1% high and 3% (34 cases); dielectric constant κ 3% low and 37% (76 cases); Tauc gap 13% low and 23% (31 cases, and 1 with no value). Over amorphous materials of all sorts, they were 1% high and 2% for 50 bond lengths, and 1% high and 13% for 53 coordination numbers. No formation energy or thermal conductivity was compared.", "properties": {"density": {"bar": "met", "least_change_taken_as_resolved": "12%"}, "Young's modulus": {"bar": "missed, with an error in a change of 21% (23% among films), against a bar of 11% and 64% for predicting no change", "least_change_taken_as_resolved": "26%"}, "refractive index": {"bar": "missed, with an error in a change of 4.1% among films, against a bar of 3.5% and 19% for predicting no change", "least_change_taken_as_resolved": "7%"}, "dielectric constant κ": {"bar": "missed, with an error in a change of 37% (45% among films), against a bar of 15% and 90% for predicting no change", "least_change_taken_as_resolved": "57%"}, "Tauc gap": {"bar": "missed, with an error in a change of 23%, against a bar of 9% and 39% for predicting no change", "least_change_taken_as_resolved": "26%"}, "mean bond length": {"bar": "missed, with an error in a change of 2.7% among films, against a bar of 2% and 22% for predicting no change", "least_change_taken_as_resolved": "4%"}, "mean coordination number": {"bar": "missed, with an error in a change of 13% (15% among films), against a bar of 10% and 69% for predicting no change", "least_change_taken_as_resolved": "17%"}}}, "atoms_in_the_cell": {"Al": 38, "Ba": 3, "O": 60}, "density_g_per_cm3": 3.429, "youngs_modulus_gpa": 147.53, "mean_coordination": 4.829, "mean_bond_length_angstrom": 1.93, "formation_energy_ev_per_atom": -3.235, "static_dielectric_constant": 8.159, "refractive_index": 1.684, "tauc_gap_ev": 5.503, "bulk_modulus_gpa": 116.906, "shear_modulus_gpa": 57.196, "electronic_dielectric_constant": 2.793, "hse06_gap_between_levels_at_gamma_ev": 5.151, "failures": [], "structure_from_the_learned_potential": {"cubic_cell_side_angstrom": 10.521, "positions_angstrom": {"Al": [[0.177, 0.473, 4.265], [8.328, 3.048, 9.987], [0.129, 8.723, 6.019], [8.96, 1.889, 2.156], [5.913, 1.675, 9.691], [9.234, 1.337, 6.764], [3.024, 8.391, 1.591], [3.378, 1.013, 1.305], [6.376, 0.094, 1.875], [6.951, 3.806, 4.627], [9.474, 9.548, 8.917], [6.55, 8.911, 10.247], [1.824, 10.032, 9.791], [3.204, 1.735, 8.599], [5.865, 3.672, 1.514], [10.181, 4.309, 7.834], [2.704, 5.15, 7.75], [3.599, 8.303, 8.715], [3.215, 10.246, 6.668], [9.285, 6.307, 4.538], [0.532, 7.235, 8.898], [8.687, 4.75, 2.085], [6.452, 2.203, 7.109], [4.475, 1.704, 3.922], [10.471, 1.534, 9.69], [4.655, 7.094, 6.305], [7.42, 1.144, 4.252], [2.484, 5.925, 1.898], [2.038, 8.653, 4.259], [1.782, 5.565, 5.117], [7.252, 5.346, 6.858], [9.95, 3.371, 4.682], [2.75, 3.402, 2.756], [8.325, 6.124, 9.775], [3.548, 3.788, 10.394], [4.9, 9.493, 4.156], [4.948, 6.473, 10.193], [2.079, 2.573, 5.736]], "Ba": [[9.783, 8.678, 1.84], [6.325, 6.985, 2.776], [7.236, 8.927, 6.477]], "O": [[6.776, 6.805, 10.282], [1.841, 9.435, 5.881], [10.019, 3.238, 9.206], [2.568, 1.443, 6.929], [7.77, 5.461, 5.12], [5.05, 1.643, 8.065], [6.11, 6.582, 7.144], [7.529, 1.025, 6.237], [6.709, 2.82, 0.284], [9.225, 1.755, 0.445], [5.007, 4.735, 0.274], [3.284, 6.004, 6.196], [0.077, 9.99, 10.208], [2.399, 5.09, 3.472], [8.566, 5.334, 8.09], [4.66, 0.46, 2.518], [3.157, 10.208, 8.554], [1.775, 4.159, 6.392], [9.248, 7.885, 5.246], [3.978, 6.868, 1.291], [9.703, 3.45, 2.656], [4.517, 3.076, 2.425], [4.906, 8.319, 9.874], [7.025, 8.988, 1.468], [8.335, 2.726, 4.547], [0.689, 2.109, 4.697], [1.93, 8.197, 9.397], [5.961, 2.264, 4.603], [7.226, 1.55, 2.406], [3.526, 8.683, 3.288], [9.748, 3.071, 6.591], [10.315, 8.436, 7.75], [5.334, 7.905, 4.886], [2.817, 9.921, 0.77], [6.474, 3.834, 6.442], [3.191, 2.756, 4.443], [6.958, 4.393, 2.752], [4.075, 2.012, 10.414], [4.182, 0.207, 5.163], [8.976, 6.31, 2.791], [1.685, 1.355, 9.622], [4.129, 8.604, 7.052], [7.408, 2.298, 8.612], [2.15, 1.88, 2.123], [1.583, 7.409, 1.864], [3.092, 3.659, 8.704], [9.956, 10.471, 5.807], [0.911, 5.655, 8.179], [9.258, 0.609, 3.306], [6.07, 0.177, 0.057], [2.429, 4.384, 1.077], [1.209, 7.265, 4.931], [8.489, 4.7, 0.334], [9.655, 0.692, 8.311], [3.717, 6.337, 8.817], [7.809, 9.137, 9.045], [9.717, 7.15, 10.014], [10.472, 5.051, 4.871], [0.984, 9.73, 3.437], [6.583, 10.064, 3.889]]}}, "structure_relaxed_by_dft": {"cubic_cell_side_angstrom": 10.51, "positions_angstrom": {"Al": [[0.179, 0.469, 4.258], [8.32, 3.041, 9.965], [0.148, 8.714, 6.017], [8.946, 1.887, 2.152], [5.919, 1.665, 9.676], [9.231, 1.346, 6.754], [2.993, 8.388, 1.586], [3.383, 1.011, 1.31], [6.369, 0.081, 1.887], [6.95, 3.793, 4.623], [9.471, 9.545, 8.914], [6.539, 8.893, 10.243], [1.826, 10.029, 9.788], [3.205, 1.73, 8.592], [5.864, 3.651, 1.516], [10.178, 4.306, 7.828], [2.706, 5.139, 7.734], [3.586, 8.295, 8.704], [3.21, 10.243, 6.66], [9.261, 6.301, 4.52], [0.534, 7.226, 8.903], [8.674, 4.751, 2.068], [6.438, 2.188, 7.089], [4.471, 1.71, 3.928], [10.464, 1.529, 9.69], [4.654, 7.091, 6.306], [7.426, 1.143, 4.245], [2.46, 5.92, 1.882], [2.044, 8.648, 4.247], [1.793, 5.562, 5.111], [7.239, 5.341, 6.855], [9.947, 3.378, 4.663], [2.748, 3.401, 2.761], [8.312, 6.119, 9.763], [3.549, 3.782, 10.385], [4.905, 9.491, 4.148], [4.939, 6.468, 10.167], [2.066, 2.574, 5.735]], "Ba": [[9.729, 8.671, 1.84], [6.218, 6.911, 2.777], [7.262, 8.918, 6.463]], "O": [[6.761, 6.797, 10.261], [1.835, 9.466, 5.854], [10.014, 3.23, 9.195], [2.566, 1.448, 6.925], [7.765, 5.447, 5.118], [5.042, 1.629, 8.06], [6.109, 6.588, 7.146], [7.529, 1.022, 6.225], [6.699, 2.82, 0.27], [9.209, 1.746, 0.444], [5.002, 4.736, 0.287], [3.313, 5.97, 6.178], [0.082, 9.993, 10.206], [2.436, 5.098, 3.466], [8.559, 5.33, 8.08], [4.658, 0.464, 2.524], [3.15, 10.199, 8.544], [1.764, 4.164, 6.381], [9.264, 7.873, 5.236], [3.934, 6.869, 1.251], [9.689, 3.452, 2.645], [4.512, 3.074, 2.428], [4.899, 8.317, 9.851], [6.967, 8.941, 1.489], [8.337, 2.723, 4.543], [0.689, 2.106, 4.687], [1.929, 8.192, 9.408], [5.963, 2.258, 4.601], [7.214, 1.552, 2.396], [3.532, 8.68, 3.276], [9.75, 3.075, 6.579], [10.318, 8.433, 7.753], [5.339, 7.911, 4.893], [2.821, 9.919, 0.771], [6.466, 3.827, 6.442], [3.19, 2.762, 4.452], [6.96, 4.37, 2.749], [4.073, 2.005, 10.409], [4.187, 0.215, 5.164], [8.926, 6.314, 2.78], [1.691, 1.361, 9.616], [4.092, 8.592, 7.037], [7.402, 2.284, 8.59], [2.159, 1.869, 2.142], [1.558, 7.406, 1.892], [3.105, 3.652, 8.691], [9.943, 10.461, 5.802], [0.917, 5.652, 8.175], [9.235, 0.612, 3.315], [6.075, 0.172, 0.064], [2.419, 4.37, 1.075], [1.254, 7.268, 4.978], [8.475, 4.69, 0.32], [9.651, 0.695, 8.301], [3.709, 6.331, 8.798], [7.808, 9.127, 9.05], [9.705, 7.139, 10.01], [10.474, 5.059, 4.822], [0.97, 9.708, 3.423], [6.586, 10.063, 3.885]]}}, "run_times": ["melt and quench on the learned potential PET-MAD-S 1.6 (with VASP's single points, to correct its pressure), 6 runs (99 to 101 atoms): 2,718 to 7,644 s each on 4 vCPUs (AMD EPYC, Intel Xeon).", "r²SCAN+rVV10 relaxation in VASP, 6 runs (99 to 101 atoms): 227 to 1,222 s each on 16 vCPUs (AMD EPYC).", "r²SCAN response to a field in VASP, 4 runs (101 atoms): 559 to 1,292 s each on 16 vCPUs (AMD EPYC, Intel Xeon).", "r²SCAN+rVV10 force constants in VASP, 4 runs (101 atoms): 416 to 613 s each on 16 vCPUs (AMD EPYC, Intel Xeon).", "r²SCAN+rVV10 elastic constants in VASP, 6 runs (99 to 101 atoms): 611 to 1,339 s each on 16 vCPUs (AMD EPYC).", "HSE06 levels in VASP, 4 runs (101 atoms): 153 to 743 s each on 16 vCPUs (AMD EPYC).", "r²SCAN optical spectrum in VASP, 4 runs (101 atoms): 350 to 840 s each on 16 vCPUs (AMD EPYC, Intel Xeon)."]}